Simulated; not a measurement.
{"material": "amorphous Si₂₆Ag₂₄Te₅₀", "family": "selector and phase-change alloys", "design": {"base": "Te", "second": "Si", "second_percent": 26, "third": "Ag", "third_percent": 24, "fourth": null, "fourth_percent": 0}, "nominal_atomic_percent": {"Ag": 24.0, "Si": 26.0, "Te": 50.0}, "method": "One cell of this glass, which learned potentials quenched from the melt and DFT then relaxed. One cell's values scatter about the glass's. The melts were cooled under a load, which was chosen to bring six trial glasses near their measured densities. So fast a quench leaves more disorder than a real glass has, and the composition may really crystallise or unmix. VASP then calculated the cells in r²SCAN+rVV10 at one k-point, without spin. A cell counts as relaxed if no force is over 0.15 eV/Å. A learned potential proposes how the ions follow a strain or a field, and directions in which it slides are pinned. That can leave one cell's modulus a fifth too high. The moduli are Voigt's averages, an upper bound. Neighbours are counted within 0.4 Å of the sum of their covalent radii but not across four-membered rings, and their means are over the atoms. The mean bond length averages each kind of bond's median. The formation energy is from the elements' crystals and molecules, whose runs had their own cutoff and k-meshes, with no correction. The electrons' responses are plain r²SCAN's. The spectrum is of independent electrons on a finer mesh, with the empty bands raised by HSE06's shift. Tauc's line is fitted where α is 100,000 to 400,000 per cm. The index is at 1550 nm, from that spectrum alone. The index leaves out the defects' absorption, below the Tauc gap or under 0.25 eV in r²SCAN. A nearly gapless cell's index can be a fifth from the others'.", "check_against_measurements": {"summary": "Against measurements on chalcogenide films and glasses, this method's mean error, and its root-mean-square error in a change, were: density 3% low and 4% (32 cases, and 1 with no value); Young's modulus 14% low and 20% (32 cases); index 7% high and 11% (18 cases); dielectric constant κ 4% high and 24% (8 cases, and 2 with no value); Tauc gap 22% low and 29% (27 cases). Over amorphous materials of all sorts, they were 1% high and 2% for 50 bond lengths, and 1% high and 13% for 53 coordination numbers. Between like materials the Tauc gap did no better than predicting no change. There were too few cases to judge dielectric constant κ. No formation energy or thermal conductivity was compared.", "properties": {"density": {"bar": "met", "least_change_taken_as_resolved": "10%"}, "Young's modulus": {"bar": "missed, with an error in a change of 20%, against a bar of 13% and 44% for predicting no change", "least_change_taken_as_resolved": "22%"}, "refractive index": {"bar": "missed, with an error in a change of 11%, against a bar of 3.5% and 22% for predicting no change", "least_change_taken_as_resolved": "13%"}, "mean bond length": {"bar": "missed, with an error in a change of 2.7% among films, against a bar of 2% and 22% for predicting no change", "least_change_taken_as_resolved": "4%"}, "mean coordination number": {"bar": "missed, with an error in a change of 13% (15% among films), against a bar of 10% and 69% for predicting no change", "least_change_taken_as_resolved": "17%"}}, "failed": {"Tauc gap, between like materials": "an error in a change of 29%, against a bar of 9% and 24% for predicting no change"}}, "atoms_in_the_cell": {"Ag": 24, "Si": 26, "Te": 50}, "density_g_per_cm3": 5.605, "youngs_modulus_gpa": 34.266, "mean_coordination": 3.98, "mean_bond_length_angstrom": 2.7, "formation_energy_ev_per_atom": 0.047, "bulk_modulus_gpa": 26.82, "shear_modulus_gpa": 13.312, "failures": [], "structure_from_the_learned_potential": {"cubic_cell_side_angstrom": 14.005, "positions_angstrom": {"Ag": [[7.102, 5.936, 6.609], [8.291, 8.492, 3.527], [7.207, 0.62, 1.161], [5.422, 8.475, 3.684], [10.112, 12.19, 6.224], [7.141, 13.247, 3.83], [6.714, 9.919, 12.338], [1.315, 9.95, 7.386], [9.436, 7.039, 12.597], [4.495, 6.199, 5.284], [4.792, 2.397, 6.495], [7.172, 8.2, 8.703], [10.781, 0.87, 6.678], [12.287, 9.28, 5.542], [13.653, 0.501, 6.65], [2.694, 8.404, 4.616], [2.283, 0.609, 1.836], [7.886, 6.749, 1.185], [7.688, 12.266, 13.621], [4.688, 0.953, 8.833], [11.123, 12.561, 8.887], [4.433, 1.525, 11.461], [4.164, 6.577, 9.989], [1.534, 0.33, 10.933]], "Si": [[11.228, 5.877, 1.912], [2.021, 3.64, 12.768], [4.38, 6.681, 0.055], [13.161, 2.564, 3.277], [11.721, 10.078, 3.2], [12.152, 9.452, 10.274], [3.577, 12.795, 5.76], [4.498, 11.619, 9.311], [13.223, 11.064, 11.647], [13.792, 4.466, 12.871], [8.012, 1.071, 9.569], [10.466, 13.858, 4.286], [5.182, 13.224, 10.821], [7.289, 4.517, 9.856], [0.724, 3.299, 1.788], [0.409, 5.582, 5.338], [3.786, 3.405, 0.37], [6.907, 1.314, 7.491], [5.203, 11.691, 7.061], [11.301, 13.182, 0.984], [12.074, 0.582, 2.767], [0.776, 1.878, 13.846], [10.329, 11.961, 2.77], [13.013, 11.909, 13.89], [12.722, 4.026, 5.036], [2.946, 3.861, 2.536]], "Te": [[4.438, 13.633, 3.48], [1.786, 11.263, 4.873], [9.527, 4.299, 8.716], [9.438, 7.095, 7.545], [1.962, 11.913, 9.373], [2.284, 2.912, 10.373], [7.632, 12.803, 10.499], [13.16, 8.399, 8.227], [12.822, 13.418, 10.91], [12.708, 2.983, 7.281], [0.411, 0.39, 3.844], [7.392, 12.954, 6.584], [8.587, 2.8, 6.147], [12.874, 11.904, 6.784], [9.679, 4.804, 0.306], [5.32, 4.637, 8.29], [2.488, 0.537, 7.163], [10.524, 8.331, 1.69], [13.721, 5.777, 1.091], [3.668, 10.456, 2.823], [0.04, 7.688, 4.126], [10.654, 5.302, 4.328], [13.283, 5.647, 10.708], [3.079, 6.42, 2.222], [9.481, 10.041, 12.556], [9.549, 0.362, 13.641], [1.235, 13.266, 13.625], [9.801, 10.193, 9.762], [7.163, 6.657, 11.1], [10.481, 1.257, 9.53], [4.575, 1.021, 0.183], [5.876, 4.667, 13.937], [2.637, 6.591, 12.276], [12.104, 7.712, 12.139], [6.889, 6.076, 3.887], [2.498, 4.163, 5.163], [1.58, 10.111, 11.508], [8.685, 1.541, 3.426], [5.857, 8.614, 0.654], [13.836, 10.447, 1.806], [12.431, 2.39, 13.048], [7.985, 11.137, 2.287], [7.165, 2.569, 11.445], [3.15, 7.713, 7.321], [4.902, 11.948, 13.028], [5.834, 9.363, 6.419], [5.119, 2.421, 3.764], [9.552, 9.454, 5.813], [5.121, 9.351, 10.197], [1.164, 5.637, 7.732]]}}, "structure_relaxed_by_dft": {"cubic_cell_side_angstrom": 14.217, "positions_angstrom": {"Ag": [[7.581, 6.085, 6.854], [8.45, 8.438, 3.623], [7.236, 0.494, 1.332], [5.566, 8.581, 3.861], [10.291, 12.293, 6.415], [7.315, 13.284, 4.063], [6.942, 9.921, 12.622], [2.042, 10.094, 7.428], [8.973, 7.673, 13.171], [4.21, 6.289, 4.911], [5.058, 2.367, 6.895], [7.229, 8.372, 8.862], [11.056, 0.812, 6.747], [12.385, 9.276, 5.334], [14.002, 0.452, 6.659], [2.65, 8.712, 4.885], [2.544, 0.18, 2.005], [7.706, 6.611, 1.516], [7.708, 12.274, 14.1], [4.812, 0.773, 9.109], [11.38, 13.017, 8.934], [4.447, 1.389, 11.729], [4.524, 6.24, 10.392], [1.797, 0.404, 10.808]], "Si": [[11.206, 5.983, 1.807], [1.958, 3.599, 12.992], [4.327, 6.835, 0.003], [13.224, 2.561, 3.286], [11.932, 10.171, 3.026], [12.305, 9.856, 10.465], [3.74, 13.002, 5.981], [4.702, 11.735, 9.573], [13.454, 11.453, 11.813], [13.98, 4.616, 12.823], [8.127, 1.046, 9.798], [10.686, 13.876, 4.403], [5.289, 13.359, 11.106], [7.506, 4.467, 9.961], [0.333, 3.441, 1.636], [0.47, 5.619, 5.23], [3.701, 3.456, 0.448], [7.064, 1.143, 7.703], [5.331, 11.803, 7.299], [11.43, 13.374, 1.056], [12.245, 0.5, 2.87], [0.48, 2.021, 13.92], [10.485, 12.054, 2.821], [13.204, 12.232, 14.105], [12.911, 4.103, 5.011], [2.46, 4.237, 2.296]], "Te": [[4.67, 13.92, 3.752], [1.944, 11.53, 4.959], [9.796, 4.18, 8.891], [9.69, 7.465, 7.837], [2.132, 12.008, 9.516], [2.528, 3.075, 10.617], [7.779, 13.038, 10.847], [13.473, 9.345, 8.131], [13.27, 13.754, 10.832], [12.927, 2.946, 7.221], [0.44, 0.476, 3.839], [7.579, 12.973, 6.852], [8.803, 2.558, 6.289], [13.039, 11.971, 6.894], [9.617, 5.138, 0.117], [5.616, 4.744, 8.29], [2.62, 0.56, 7.343], [10.551, 8.463, 1.679], [13.662, 5.83, 0.913], [3.826, 10.507, 2.968], [0.105, 7.838, 4.071], [10.791, 5.366, 4.278], [13.589, 5.923, 10.722], [2.83, 6.738, 2.054], [9.734, 10.401, 12.719], [9.576, 0.228, 13.989], [1.126, 13.73, 13.926], [9.969, 10.677, 9.884], [7.365, 6.714, 11.116], [10.618, 1.414, 9.76], [4.636, 1.112, 0.283], [5.769, 4.768, 14.201], [2.745, 6.872, 12.315], [11.9, 7.81, 11.931], [6.89, 6.118, 4.198], [2.552, 4.057, 4.84], [1.522, 10.278, 11.668], [8.856, 1.336, 3.625], [5.871, 8.696, 0.751], [14.056, 10.589, 1.669], [12.542, 2.554, 12.752], [8.117, 11.19, 2.499], [7.236, 2.594, 11.621], [3.267, 7.585, 7.336], [4.999, 11.965, 13.249], [6.011, 9.457, 6.603], [5.232, 2.404, 4.184], [9.72, 9.501, 5.878], [5.218, 9.413, 10.437], [0.967, 5.93, 7.699]]}}, "run_times": ["melt and quench on the learned potential PET-MAD-S 1.6 (with VASP's single points, to correct its pressure), 6 runs (100 atoms): 5,358 to 5,983 s each on 4 vCPUs (AMD EPYC).", "r²SCAN+rVV10 relaxation in VASP, 6 runs (100 atoms): 620 to 1,455 s each on 16 vCPUs (AMD EPYC, Intel Xeon).", "a step, with no result, 4 runs: 86 to 127 s each on 16 vCPUs (AMD EPYC, Intel Xeon).", "r²SCAN+rVV10 elastic constants in VASP, 6 runs (100 atoms): 534 to 1,307 s each on 16 vCPUs (AMD EPYC, Intel Xeon).", "HSE06 levels in VASP, 4 runs (100 atoms): 217 to 585 s each on 16 vCPUs (AMD EPYC, Intel Xeon).", "r²SCAN optical spectrum in VASP, 4 runs (100 atoms): 367 to 958 s each on 16 vCPUs (AMD EPYC, Intel Xeon)."]}